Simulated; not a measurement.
{"formula": "Nd3Si2S8I", "space_group": "C2/c", "property": "electric field gradients and quadrupole couplings", "method": {"name": "r²SCAN", "program": "our DFT code", "known_error": "In our tests on 74 crystals, 83 quadrupole couplings of various elements lay typically 10% from the measured ones, and within 25% four times in five, though small ones can be far off."}, "notes": ["The gradients are for atoms at rest. Vzz is the tensor's principal value of largest size. A coupling is the size of eQVzz/h, for the isotope's tabulated quadrupole moment Q (Stone, IAEA, INDC(NDS)-0833, 2021). A site's number counts its element's sites in the structure's order.", "Spin–orbit coupling is left out, which can move the gradients at and beside I. In our tests it moved some heavy elements' by next to nothing, and Bi's in Bi₂Se₃ by over half.", "Any hyperfine field from the 4f moments of Nd is left out.", "The remaining notes are on the crystal's structure and ground state.", "Nd is calculated as trivalent, with its 4f electrons held in the core, so their moment and levels are left out. Its PAW file is pslibrary's, regenerated with an added f projector that was set by agreement with VASP.", "The gap in r²SCAN is usually too narrow, but the 4f levels that are left out, above all Pr's and Tb's, can really lie inside a wide gap, and make the real one narrower still.", "The ground state's values with spin–orbit coupling are our DFT code's without it, plus the changes that VASP finds in r²SCAN, since our DFT code can't add it with our PAW files that hold 4f electrons in the core."], "caution": "Some of these results are doubtful; see the notes after them.", "structure": {"cell": {"a": 15.977, "b": 7.849, "c": 10.867, "beta": 97.9}, "sites": [["Nd", "4e", 0, 0.098, 0.25], ["Nd", "8f", 0.1986, 0.6227, 0.1818], ["Si", "8f", 0.1598, 0.0368, 0.0293], ["S", "8f", 0.0685, 0.1542, 0.5432], ["S", "8f", 0.1452, 0.2448, 0.1471], ["S", "8f", 0.1494, 0.099, 0.8387], ["S", "8f", 0.2184, 0.431, 0.4148], ["I", "4e", 0, 0.5134, 0.25]], "relaxed_in": "r²SCAN", "starting_structure": "a measured one from the Crystallography Open Database"}, "values": {"sites": {"Nd1": {"Vzz_1e21_V_per_m2": null}, "Nd2": {"Vzz_1e21_V_per_m2": null}, "Si": {"Vzz_1e21_V_per_m2": -0.91, "asymmetry": 0.37}, "S1": {"Vzz_1e21_V_per_m2": 8.59, "asymmetry": 0.23, "isotope": "33S", "quadrupole_coupling_size_MHz": 14.4, "highest_NQR_line_MHz": 7.27}, "S2": {"Vzz_1e21_V_per_m2": 9.07, "asymmetry": 0.22, "isotope": "33S", "quadrupole_coupling_size_MHz": 15.2, "highest_NQR_line_MHz": 7.67}, "S3": {"Vzz_1e21_V_per_m2": 8.4, "asymmetry": 0.18, "isotope": "33S", "quadrupole_coupling_size_MHz": 14.1, "highest_NQR_line_MHz": 7.08}, "S4": {"Vzz_1e21_V_per_m2": 7.28, "asymmetry": 0.45, "isotope": "33S", "quadrupole_coupling_size_MHz": 12.2, "highest_NQR_line_MHz": 6.31}, "I": {"Vzz_1e21_V_per_m2": -22.8, "asymmetry": 0.29, "Vzz_axis": "at 90° to its shortest bond (to Nd)", "isotope": "127I", "quadrupole_coupling_size_MHz": 379, "highest_NQR_line_MHz": 112}}}, "ground_state": {"method": "r²SCAN", "program": "our DFT code", "energy_above_hull_meV_per_atom": 0, "magnetic_order_without_4f_moments": "none"}, "notes_on_the_results": {"notes": ["In 10²¹ V/m², Vzz comes out as −11.6 (asymmetry 0.54) at Nd1 and −7.14 (asymmetry 0.86) at Nd2. That isn't given as a value, since the 4f electrons are frozen as a round shell, which leaves out their own gradient.", "By Löwdin's projections, I's p orbital along the axis of Vzz holds 1.91 electrons, and the two across it 1.72 each on average. These counts move charge from anions to cations, so they compare only between sites with like neighbours, and to about 0.03 electron. In our tests an imbalance of under 0.2 electron followed the gradient poorly.", "Where the asymmetry is near 1, Vzz's sign and axis say little."]}, "run_times": {"this_property": ["Our DFT code, r²SCAN single point with electric field gradients (28 atoms, 64 k-points): 10 s on 16 vCPUs (AMD EPYC).", "Our DFT code, r²SCAN single point (28 atoms, 64 k-points): 23 s on 16 vCPUs (AMD EPYC).", "Together these used 8.8 vCPU-minutes."]}}